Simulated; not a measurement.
{"formula": "Ni4CuIn", "space_group": "F-43m", "property": "magnetic ground state among collinear orders", "method": {"name": "r²SCAN", "program": "dft", "known_error": "On metals of V to Ni other than oxides and halides in our tests, it told rightly whether a magnet has a net moment or is an antiferromagnet in 82 of 96, made strong magnets' net moments 14% too large on average, and gave moments to 13 of 22 that have no magnetic order. Its competing phases and elements may have used any of our builds. Put on one zero, their energies agreed within 0.13 meV per atom in nine of ten, but about one magnetic run in fifty ended in another state."}, "notes": ["The moments are spins alone, and a site's is that within a sphere whose radius is about 0.4 of its atom's shortest bond.", "Moments that are too large can reverse the polarisation's sign, as they do in iron.", "In our tests r²SCAN made most magnetic metals' net moments too large, a few by over half. A weak moment can be several times too large, and even a large one may not be real."], "caution": "Some of these results are doubtful; see the notes after them.", "structure": {"cell": {"a": 6.679}, "sites": [["Ni", "16e", 0.6255, 0.6255, 0.6255], ["Cu", "4a", 0, 0, 0], ["In", "4c", 0.25, 0.25, 0.25]], "relaxed_in": "r²SCAN", "starting_structure": "a calculated one from the Alexandria database"}, "values": {"magnetic_order": "ferromagnetic", "kind_of_order_is_decided_in_this_method": true, "net_moment_μB_per_formula_unit": 1.23, "magnetisation_T": 0.19, "site_moments_μB": {"Ni": 0.34}, "spin_polarisation_at_fermi_level_percent": -34, "list_of_orders": [{"order": "parallel spins (0.5 μB on Ni)", "energy_meV_per_magnetic_atom": 0}, {"order": "no moments", "energy_meV_per_magnetic_atom": 7.1}]}, "ground_state": {"method": "r²SCAN", "program": "dft", "energy_above_hull_meV_per_atom": 124}, "notes_on_the_results": {"notes": ["By their coarse meshes of k-points, the list's energies can be several meV off.", "The polarisation is averaged over about 0.1 eV, and is negative since it favours the minority spin.", "DFT often gives a metal weak moments that the real one lacks, so this one's may not be real.", "This is the lowest state found from nine collinear starts. The list's distances and energies, per Ni, are from rougher runs with fewer k-points, on the structure relaxed from parallel spins. With the two compared states relaxed and with the full k-points, the best other state lies 6.3 meV per Ni higher."]}}